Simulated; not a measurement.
{"formula": "KCuZrTe3", "space_group": "P2_1/m", "property": "relaxed structure and formation energy", "method": {"name": "r²SCAN+rVV10", "program": "dft"}, "notes": ["A learned potential took the relaxation's first steps, and DFT finished it. No distortion of lower symmetry was looked for, except any that an order of spins or orbitals brings, so the crystal may be unstable against one.", "The values with spin–orbit coupling rest on a further run, with no atom moved. All the others leave it out. The states at the Fermi level that it has with the coupling are averaged over about 0.1 eV.", "The hull is built from a list of measured and predicted phases of these elements, in the same method. Most of those were relaxed by a learned potential and then loosely by DFT, which in a few left the potential's cell as it was.", "In our tests the cohesive energies of 22 transition metals missed by 0.4 eV per atom on average, and a compound carries its elements' errors in proportion.", "A label such as Te1 counts that element's sites, in the structure's order.", "The formation energy is relative to bcc K, fcc Cu, ω-Zr (lower in r²SCAN+rVV10 than its usual form) and trigonal Te.", "Our list of phases has no other structure of this formula, so none was compared.", "r²SCAN+rVV10 puts Cu's and Ag's filled d levels too high, so such a compound's gap is typically 0.6 to 1.1 eV too narrow, and can close."], "caution": "Some of these results are doubtful; see the notes after them.", "values": {"formation_energy_eV_per_atom": -0.944, "energy_above_hull_meV_per_atom": 0, "cohesive_energy_eV_per_atom": 4.04, "band_gap_eV": 0.09, "gap_is_direct": false, "least_direct_gap_eV": 0.17, "density_g_per_cm3": 5.39, "volume_Å3_per_atom": 29.63, "magnetic_order": "none", "formation_energy_with_spin_orbit_eV_per_atom": -0.937, "band_gap_with_spin_orbit_eV": 0.0, "states_at_fermi_level_with_spin_orbit_per_eV_per_atom": 0.02, "dimensions_of_bonding": 3, "is_polar": false, "nearest_neighbours_Å": {"Cu–Te": 2.6, "Zr–Te": 2.83, "K–Te": 3.45}, "neighbours": {"K": "7 Te at 3.45 to 3.84 Å", "Cu": "4 Te (1 at 2.60, 2 at 2.63 and 1 at 2.69 Å), 2 Cu at 3.01 Å and 2 Zr at 3.21 Å [CuTe₄ tetrahedron, angles 102 to 114°]", "Zr": "6 Te at 2.83 to 2.99 Å and 2 Cu at 3.21 Å [ZrTe₆ octahedron, angles 82 to 101°]", "Te1": "1 Cu at 2.60 Å, 2 Zr at 2.89 Å and 2 K at 3.48 Å", "Te2": "3 Cu (2 at 2.63 and 1 at 2.69 Å), 1 Zr at 2.83 Å and 3 K (2 at 3.49 and 1 at 3.84 Å)", "Te3": "3 Zr (2 at 2.95 and 1 at 2.99 Å) and 2 K at 3.45 Å"}, "lowest_mixture_of_other_formulas": [{"formula": "K2Cu2ZrTe4", "space_group": "C2/m", "share_of_atoms": 0.75, "formation_energy_eV_per_atom": -0.868, "structure_is_from": "Alexandria"}, {"formula": "ZrTe2", "space_group": "P-3m1", "share_of_atoms": 0.25, "formation_energy_eV_per_atom": -1.057, "structure_is_from": "the Materials Project"}], "energy_above_that_mixture_meV_per_atom": -29}, "structure": {"cell": {"a": 8.573, "b": 4.133, "c": 10.797, "beta": 111.64}, "sites": [["K", "2e", 0.2237, 0.25, 0.1942], ["Cu", "2e", 0.4154, 0.25, 0.8955], ["Zr", "2e", 0.8003, 0.25, 0.3303], ["Te", "2e", 0.4297, 0.25, 0.6592], ["Te", "2e", 0.7423, 0.25, 0.0547], ["Te", "2e", 0.9396, 0.25, 0.6282]], "relaxed_in": "r²SCAN+rVV10", "before_relaxation": {"source": "a calculated one from the Alexandria database", "space_group": "P2_1/m", "cell": {"a": 8.951, "b": 4.158, "c": 10.922, "beta": 112.92}, "sites": [["K", "2e", 0.2338, 0.25, 0.2077], ["Cu", "2e", 0.4126, 0.25, 0.8971], ["Zr", "2e", 0.8019, 0.25, 0.327], ["Te", "2e", 0.4179, 0.25, 0.659], ["Te", "2e", 0.7374, 0.25, 0.0504], ["Te", "2e", 0.9454, 0.25, 0.6277]]}}, "notes_on_the_results": {"notes": ["With a gap as narrow as this crystal's, r²SCAN+rVV10 can put the wrong valley lowest, as it does in Ge.", "Through its 4 Te, Cu shares edges with 2 Cu and 2 Zr, and corners with 2 Cu (Cu–Te–Cu 104°) and 1 Zr. Through its 6 Te, Zr shares edges with 2 Cu and 4 Zr, and a corner with 1 Cu. That count leaves out K.", "No lower state came from starting with parallel spins.", "The band gap is indirect, from Γ to the zone-boundary point k = (0, 0, 0.5). The least direct gap lies at Γ. Here k is in the reciprocal axes of the conventional cell.", "With spin–orbit coupling it has no gap, as the valence and conduction bands touch."], "on_the_method": {"known_error": "On compounds with a large volume per atom in our tests, it missed measured formation enthalpies by 0.06 eV per atom and volumes by 1.7% on average. Its competing phases and elements may have used any of our builds. Put on one zero, their energies agreed within 0.13 meV per atom in nine of ten, but about one magnetic run in fifty ended in another state."}}, "run_times": {"relaxation_and_ground_state": ["The learned potential PET-MAD, first guess at the structure, which DFT may not use (12 atoms): 11 s on 4 vCPUs (Intel Xeon).", "r²SCAN+rVV10 single point, 7 runs (12 atoms): from 18 s (120 k-points, spin-polarised, light settings) to 56 s (240 k-points) on 4 vCPUs, summing to 3.7 min.", "r²SCAN+rVV10 relaxation (12 atoms, 60 k-points, 6 steps): 34 s on 4 vCPUs (Intel Xeon Platinum 8488C).", "r²SCAN+rVV10 single point with band energies (12 atoms, 120 k-points, bands at 195 k-points): 3 s on one H100 GPU.", "r²SCAN+rVV10 single point with band energies, 2 runs (12 atoms, 120 k-points): 22 s (bands at 36 k-points) and 26 s (bands at 20 k-points) on 4 vCPUs.", "r²SCAN+rVV10+SOC single point with band energies (12 atoms, 84 k-points, bands at 13 k-points): 72 s on 4 vCPUs (Intel Xeon 6975P-C).", "r²SCAN+rVV10+SOC single point with density of states (12 atoms, 70 k-points, 560-point k-mesh for the density of states): 4.2 min on 16 vCPUs (AMD EPYC).", "Together these used 93 vCPU-minutes and 3 s of an H100."]}}